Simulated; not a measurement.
{"formula": "Ti2Ta3B6", "space_group": "Cmmm", "property": "Bader charges", "method": {"name": "r²SCAN, with Bader's analysis of the density", "program": "our DFT code", "known_error": "In our tests on over 100 crystals, our DFT code's and VASP's mean charges of an element differed by 0.01 e in the median, and by about 0.3 e at most, in perchlorates, where our DFT code's match a calculation with all the electrons."}, "notes": ["Sites are numbered by element in the order of the structure's list, and are given only where an element's atoms differ by 0.05 e or more.", "A Bader charge is not an oxidation state: in a salt it's usually smaller, and in an alloy it also counts how the atoms share the space.", "Our own script averages the atoms' charges, and gives any maximum of the density on a bond between two like atoms of a non-metal or metalloid to those atoms.", "Electrons between the atoms, as in an electride, count as an atom's unless the density has a maximum there.", "The values leave out spin–orbit coupling."], "structure": {"cell": {"a": 3.092, "b": 22.497, "c": 3.27}, "sites": [["Ti", "4i", 0, 0.3864, 0], ["Ta", "2a", 0, 0, 0], ["Ta", "4j", 0, 0.1931, 0.5], ["B", "4i", 0, 0.2727, 0], ["B", "4j", 0, 0.0822, 0.5], ["B", "4j", 0, 0.4597, 0.5]], "relaxed_in": "r²SCAN", "starting_structure": "a calculated one from the Open Quantum Materials Database"}, "values": {"mean_charges_e": {"Ti": 1.38, "Ta": 1.19, "B": -1.05}, "charges_of_unlike_sites_e": {"Ta1": 1.55, "Ta2": 1.01, "B1": -1.18, "B2": -1.08, "B3": -0.91}, "mean_basin_volumes_Å3": {"Ti": 9.0, "Ta": 13.0, "B": 9.4}}, "ground_state": {"method": "r²SCAN", "program": "our DFT code", "energy_above_hull_meV_per_atom": 26, "magnetic_order": "none"}, "run_times": {"this_property": ["Our DFT code, r²SCAN single point with Bader charges (11 atoms, 960 k-points): 13 s on 16 vCPUs (AMD EPYC)."]}}